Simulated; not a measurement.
{"formula": "CuGa2O4", "space_group": "P4_122", "property": "altermagnetism and spin splitting", "method": {"name": "r²SCAN+U (U = 3 eV on Cu)", "program": "dft", "known_error": "Its classing of a given order agreed with a second analysis for all 137 antiferromagnets in our tests, so it is as sure as the calculated order and structure."}, "notes": ["The remaining notes are on the crystal's structure and ground state.", "In our tests on ten oxides and oxychlorides of divalent Cu, the gap in r²SCAN with a U missed measured ones by 0.4 eV on average, and was from 1.0 too narrow to 0.4 too wide.", "r²SCAN+U can choose the wrong magnetic order, or give one to a crystal that really has none."], "values": {"is_altermagnet": false, "largest_spin_moment_within_a_sphere_μB": 0.72, "best_other_order_less_best_altermagnet_meV_per_magnetic_atom": -12}, "structure": {"cell": {"a": 5.756, "c": 8.638}, "sites": [["Cu", "4a", 0, 0.241, 0], ["Ga", "4b", 0.5, 0.2417, 0], ["Ga", "4c", 0.2549, 0.2549, 0.375], ["O", "8d", 0.0148, 0.2573, 0.7396], ["O", "8d", 0.2573, 0.4837, 0.9901]], "relaxed_in": "r²SCAN+U (U = 3 eV on Cu)", "starting_structure": "a calculated one from the Open Quantum Materials Database"}, "ground_state": {"method": "r²SCAN+U", "program": "dft", "energy_above_hull_meV_per_atom": 21, "magnetic_order": "antiferromagnetic"}, "notes_on_the_results": {"notes": ["In the calculated order, spins are opposed in all of the Cu–Cu pairs at 2.92 Å. The real crystal's pattern can be another.", "It isn't an altermagnet, since a translation takes one spin's atoms to the other's, which makes the two spins' bands the same at every k-point. Of the orders that were searched, the best altermagnet lies 12 meV per Cu higher. That compares the best order of each sort on the structure and k-points of the search's rougher runs, and so leaves out what each gains by relaxing."]}}